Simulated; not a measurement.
{"what": "The least recoil energy that knocks Al off a surface, as in sputtering and in the ion step of plasma atomic layer etching", "surface": "bare AlN(10-10)", "kick": "It's given to the Al atom, along the outward normal.", "series": "Other records change the material, its ending, the modifier, its coverage, the kicked atoms or the angle.", "method": "Born–Oppenheimer molecular dynamics in plane-wave PAW DFT, with r²SCAN in VASP, a cutoff of 400 eV and no dipole correction. It has Γ alone, Gaussian smearing of 0.08 eV, whose free energy it follows, and the PAW files Al and N.", "search": "The kicked atoms are given one common velocity, and the rest start still, at 0 K. Velocity Verlet moves them on VASP's forces, with no thermostat and a time step that keeps each move under about 0.1 Å. As bonds stretch, the electrons are solved again from spin-polarised starts, and a lower state is taken. A trial near the threshold then goes back to about where that state became the lower. The energy that it still gains is added to the outward motion of the kicked atoms and their ligands. A trial ends once the leading atom has turned back, or has come clear, with whatever it carries, by 2.5 Å more than the covalent radii's sum and at least 4 Å, or by 0.8 Å less once it's over the whole slab and pulled by under 0.2 eV/Å. One that does neither in 1.6 ps or 700 steps, or that nears the slab's next image, counts as not leaving. One that is clear counts as leaving if it has energy to spare. That is its kinetic energy along the normal, less the binding that remains and the numerical drift of the total energy, of which a hot molecule, or one with atoms that weren't kicked, is charged only its rise's share. The binding comes from the slab and the fragment calculated apart, each neutral and as it stands. Kicks are tried until one that takes it off and one that doesn't lie within 6%. That assumes that a stronger kick never does less, which can fail where the atom runs into others or can take them with it. Where that seemed likely, a weaker kick was tried too.", "limits": "This is one site and one direction, and counts only the first flight. What leaves is taken to be neutral, and the electrons stay in their lowest state that was found. Their total spin is free to change, which a real flight may be too quick for, and would then cost more. There are no vibrations, which would spread the threshold, and no spin–orbit coupling, which would lower it for a heavy open-shell atom. It isn't the ion energy at which sputtering begins, since an ion passes on only part of its energy, and that has to be turned outwards.", "check_against_measurements": "Three thresholds in r²SCAN were checked against electron-beam damage. A threshold's largest part is the energy to free an atom, which was checked by 24 elements' cohesive energies, without zero-point or spin–orbit terms. In r²SCAN those are a mean of 0.36 eV (6%) off, and the differences between elements 0.51 eV (25%), of which 94% have the right sign. The three thresholds meet the marks that were set beforehand, and those differences miss theirs, of 20%. Neither check has a surface of this sort, so it's unchecked.", "slab": "Al₄₈N₄₈, over 93 Å². The slab was cut from the bulk crystal, with 4 bilayers and a bare, relaxed back. The lowest 2 are held. Its lattice is r²SCAN+rVV10's, from our DFT code. Its free atoms were relaxed in r²SCAN in VASP, to a largest force of 0.03 eV/Å.", "threshold_in_r²SCAN": {"eV": 17.1, "between_eV": [16.99, 17.92], "found": "where the spare energy vanishes, by interpolation", "the_Al_leaves_just_above_it_as": "Al", "ratio_to_the_frozen_removal_energy": 1.23}, "the_kicked_atoms": {"about": "In r²SCAN, before the kick. Bonds are judged by distance, up to 1.25 times the covalent radii's sum, but none is counted between a compound's cations, and only one for an H on a non-metal. Bader's charges scatter by about 0.1 e between like atoms.", "kicked_mass_Da": 27.0, "depth_of_the_Al_under_the_highest_atom_Å": 0.76, "bonds_to_the_rest_Å": {"Al–N": [1.82, 1.83, 1.9, 1.96]}, "Bader_charges_e": {"the_kicked_Al": 2.4, "mean_of_the_atoms_that_hold_it": {"N": -2.35}}, "the_slab's_gap_on_these_k_points_eV": 3.16}, "frozen_removal_energy": {"about": "The energy to take the kicked atoms far away with every atom frozen, theirs and the slab's, as single points on the r²SCAN structure. The slab and the free atoms are each neutral, and each the lowest that a few starting spins led to. The other methods start from r²SCAN's electronic states, and only rVV10 has long-range dispersion. Nothing relaxes, so it's more than a desorption energy.", "eV": {"r²SCAN": 13.87, "r²SCAN+rVV10": 14.04, "PBEsol": 14.04, "RPBE": 12.57, "HSE06": 13.95}, "the_methods": "agree that it costs energy", "spread_eV": 1.47, "spread_%_of_r²SCAN's": 10.6, "moments_in_r²SCAN_μB": {"free Al": 1, "the slab that is left": 3.0}}, "trials_in_r²SCAN": [{"kick_eV": 16.99, "outcome": "Al comes clear, but would fall back", "after_fs": 102, "steps_calculated": 63, "highest_rise_Å": 5.38, "kinetic_energy_along_the_normal_eV": 0.67, "binding_that_remains_eV": 0.72, "spare_eV": -0.1, "gained_by_changes_of_spin_state_eV": 0.37, "drift_of_the_total_energy_%_of_the_kick": 0.3}, {"kick_eV": 17.92, "outcome": "Al leaves", "after_fs": 87, "steps_calculated": 62, "highest_rise_Å": 5.5, "kinetic_energy_along_the_normal_eV": 1.73, "binding_that_remains_eV": 0.85, "spare_eV": 0.81, "gained_by_changes_of_spin_state_eV": 0.32, "drift_of_the_total_energy_%_of_the_kick": 0.4}, {"kick_eV": 19.72, "outcome": "Al leaves", "after_fs": 74, "steps_calculated": 64, "highest_rise_Å": 5.63, "kinetic_energy_along_the_normal_eV": 3.93, "binding_that_remains_eV": 0.9, "spare_eV": 2.9, "gained_by_changes_of_spin_state_eV": 0.08, "drift_of_the_total_energy_%_of_the_kick": 0.6}], "least_energy_of_a_particle_that_could_give_the_kick": {"about": "By the kinematics of one elastic head-on collision, from the r²SCAN threshold. They hold only for one direct hit from behind the atom, as by an electron that has crossed a thin foil, and aren't thresholds for a plasma's ions.", "an_ion_eV": {"He": 38.0, "Ne": 17.5, "Ar": 17.8, "Kr": 23.2, "Xe": 30.2}, "an_electron_keV": 179.0}, "tests_of_the_method": {"The frozen removal energy in r²SCAN on a shifted 2×2 mesh": {"eV": 13.9, "difference_eV": 0.03, "difference_%": 0.2}}, "structure": {"about": "In Å, with atoms counted from 0.", "cell": [[10.556, 0.0, 0.0], [-4.685, 8.773, 0.0], [0.0, 0.0, 22.9]], "symbols": ["Al", "Al", "Al", "Al", "Al", "Al", "N", "N", "N", "N", "N", "N", "Al", "Al", "Al", "Al", "Al", "Al", "N", "N", "N", "N", "N", "N", "Al", "Al", "Al", "Al", "Al", "Al", "N", "N", "N", "N", "N", "N", "Al", "Al", "Al", "Al", "Al", "Al", "N", "N", "N", "N", "N", "N", "Al", "Al", "Al", "Al", "Al", "Al", "N", "N", "N", "N", "N", "N", "Al", "Al", "Al", "Al", "Al", "Al", "N", "N", "N", "N", "N", "N", "Al", "Al", "Al", "Al", "Al", "Al", "N", "N", "N", "N", "N", "N", "Al", "Al", "Al", "Al", "Al", "Al", "N", "N", "N", "N", "N", "N"], "positions": [[4.044, 2.313, 2.201], [1.701, 6.699, 2.201], [6.782, 3.775, 2.202], [4.439, 8.161, 2.201], [-1.037, 5.237, 2.201], [1.306, 0.851, 2.201], [3.22, 3.856, 2.0], [0.877, 8.242, 2.0], [5.958, 5.318, 2.0], [8.3, 0.931, 2.001], [-1.861, 6.78, 2.0], [0.482, 2.393, 2.0], [4.313, 5.102, 2.763], [6.656, 0.716, 2.763], [-3.505, 6.564, 2.763], [-1.162, 2.178, 2.763], [-0.767, 8.026, 2.763], [1.576, 3.64, 2.763], [3.419, 6.777, 2.84], [5.762, 2.39, 2.84], [-4.399, 8.239, 2.84], [-2.057, 3.852, 2.84], [3.024, 0.928, 2.84], [0.681, 5.315, 2.84], [5.466, 2.944, 4.681], [3.124, 7.33, 4.68], [-2.352, 4.406, 4.681], [-0.01, 0.019, 4.68], [0.386, 5.868, 4.68], [2.728, 1.482, 4.68], [4.577, 4.608, 4.64], [6.92, 0.221, 4.64], [-3.241, 6.07, 4.64], [-0.898, 1.683, 4.64], [-0.503, 7.532, 4.64], [1.84, 3.146, 4.64], [5.673, 5.851, 5.512], [8.015, 1.465, 5.512], [-2.146, 7.314, 5.512], [0.197, 2.927, 5.512], [5.277, 0.003, 5.512], [2.934, 4.389, 5.512], [4.776, 7.529, 5.535], [7.119, 3.143, 5.536], [1.644, 0.218, 5.535], [-0.699, 4.605, 5.535], [4.381, 1.68, 5.535], [2.038, 6.067, 5.535], [6.844, 3.658, 7.347], [4.501, 8.045, 7.346], [-0.974, 5.121, 7.346], [1.368, 0.734, 7.346], [1.763, 6.583, 7.346], [4.106, 2.196, 7.346], [5.948, 5.335, 7.323], [8.291, 0.949, 7.323], [-1.87, 6.798, 7.322], [0.473, 2.411, 7.322], [0.868, 8.26, 7.322], [3.21, 3.873, 7.323], [-3.524, 6.6, 8.177], [-1.181, 2.213, 8.177], [-0.786, 8.062, 8.177], [1.557, 3.675, 8.177], [6.637, 0.751, 8.177], [4.294, 5.137, 8.177], [-4.412, 8.263, 8.218], [-2.069, 3.876, 8.218], [3.011, 0.952, 8.218], [0.668, 5.339, 8.218], [5.749, 2.414, 8.218], [3.406, 6.801, 8.218], [-2.334, 4.371, 10.095], [-4.676, 8.758, 10.095], [0.404, 5.834, 10.095], [2.746, 1.447, 10.095], [3.142, 7.296, 10.095], [5.485, 2.909, 10.095], [-3.228, 6.045, 10.016], [-0.885, 1.659, 10.016], [-0.49, 7.507, 10.016], [1.853, 3.121, 10.016], [6.933, 0.197, 10.016], [4.591, 4.583, 10.016], [-2.208, 7.43, 10.653], [0.135, 3.044, 10.653], [5.215, 0.119, 10.653], [2.872, 4.506, 10.653], [7.953, 1.581, 10.653], [5.61, 5.968, 10.653], [1.653, 0.201, 10.859], [-0.69, 4.588, 10.859], [4.391, 1.663, 10.859], [2.048, 6.05, 10.859], [7.129, 3.125, 10.859], [4.786, 7.512, 10.858]], "held_atoms": [0, 1, 2, 3, 4, 5, 6, 7, 8, 9, 10, 11, 12, 13, 14, 15, 16, 17, 18, 19, 20, 21, 22, 23, 24, 25, 26, 27, 28, 29, 30, 31, 32, 33, 34, 35, 36, 37, 38, 39, 40, 41, 42, 43, 44, 45, 46, 47], "kicked_atoms": [75], "direction_of_the_kick": [0, 0, 1], "moves_of_over_0.2_Å_by_the_end_of_the_trial_at_17.92_eV": {"Al 73": [0.1, 0.06, 0.29], "Al 75": [0.04, -0.07, 5.5], "Al 77": [-0.11, -0.05, 0.29], "N 81": [-0.08, 0.15, 0.24], "Al 84": [0.03, 0.01, 0.21], "Al 86": [-0.03, -0.02, 0.21], "N 90": [-0.36, -0.35, 0.83], "N 92": [0.5, 0.11, 0.82]}}, "run_times": ["r²SCAN relaxation in VASP (96 atoms): 232 s on 16 vCPUs (AMD EPYC).", "single point in VASP (r²SCAN), 7 runs (95 to 96 atoms): 63 to 1,346 s each on 16 vCPUs (AMD EPYC, Intel Xeon).", "single points of a free atom or molecule in VASP, in several spin states (r²SCAN) (1 atoms): 30 s on 16 vCPUs (AMD EPYC).", "a leg of a r²SCAN trajectory in VASP, 6 runs (96 atoms): 1,498 to 4,768 s each on 16 vCPUs (AMD EPYC).", "single points in VASP (r²SCAN, r²SCAN+rVV10, PBEsol, RPBE), 2 runs (95 to 96 atoms): 201 to 323 s each on 16 vCPUs (AMD EPYC).", "single points of a free atom or molecule in VASP, in several spin states (r²SCAN, r²SCAN+rVV10, PBEsol, RPBE) (1 atoms): 40 s on 16 vCPUs (AMD EPYC).", "r²SCAN single point in VASP, with Bader's charges by critic2 (96 atoms): 118 s on 16 vCPUs (Intel Xeon).", "single points in VASP (r²SCAN, HSE06), 2 runs (95 to 96 atoms): 364 to 826 s each on 16 vCPUs (AMD EPYC).", "single points of a free atom or molecule in VASP, in several spin states (r²SCAN, HSE06) (1 atoms): 40 s on 16 vCPUs (AMD EPYC)."]}